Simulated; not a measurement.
{"formula": "NiSb2F8", "space_group": "C2/c", "property": "surface energy and band edges", "of": {"face": "(1 1 0)", "termination": "2 F, with Sb at 1.25 Å beneath it as cut"}, "method": {"name": "r²SCAN+U (U = 2.4 eV on Ni) on a slab, with HSE06 for the band edges that are marked so", "program": "dft", "known_error": "Magnets with a gap are untested, and on ten faces of other crystals ionisation energies were on average 0.8 eV too low in r²SCAN and 0.4 eV off in HSE06, and up to 1.7 and 1.1 too low. No slab in those tests had a U."}, "notes": ["The slab was started in the crystal's magnetic order, and no other was tried at the face.", "The band edges are the crystal's own, and leave out the face's states in the gap.", "The moments are sizes, for each element's outermost atoms, however deep those lie. Each is within a sphere whose radius is about 0.4 of its atom's shortest bond, so a change in that bond at the face changes the value by that alone.", "The cut breaks 3.3 Sb–F (2.11 Å) bonds per nm², for the two new faces together.", "With a U, the d or f electrons at a face may have several states, and no other was sought.", "The slab is bare and stoichiometric. A learned potential (PET-OMat) chose its cut and starting positions, from which r²SCAN+U relaxed it, with its middle held. A reconstruction may have been missed.", "The values leave out spin–orbit coupling.", "The remaining notes are on the crystal's structure and ground state.", "In our tests on five chlorides and bromides, the gap in r²SCAN with a U was up to 1.5 eV too narrow. We have tested no fluoride, whose gap may be several eV too narrow.", "r²SCAN+U can choose the wrong magnetic order, or give one to a crystal that really has none."], "caution": "Some of these results are doubtful; see the notes after them.", "values": {"surface_energy_J_per_m2": 0.16, "ionisation_energy_eV": 8.69, "electron_affinity_eV": 3.94, "ionisation_energy_hse06_eV": 9.3, "electron_affinity_hse06_eV": 3.53, "gap_at_face_eV": 4.65, "filled_surface_states_above_valence_top_eV": 0.1, "tensile_surface_stress_averaged_over_directions_N_per_m": -0.1, "outer_atoms_move_out_from_slab_middle_A": {"F": {"least": -0.29, "greatest": 0.17}}, "moment_within_spheres_of_topmost_atoms_μB": {"Ni": 1.74}, "their_moment_within_spheres_in_the_crystal_μB": {"Ni": 1.75}}, "structure": {"cell": {"a": 11.448, "b": 8.098, "c": 9.569, "beta": 121.41}, "sites": [["Ni", "4e", 0, 0.1654, 0.25], ["Sb", "8f", 0.2243, 0.0486, 0.6448], ["F", "8f", 0.0856, 0.145, 0.1165], ["F", "8f", 0.1306, 0.3371, 0.3963], ["F", "8f", 0.1418, 0.0029, 0.9082], ["F", "8f", 0.1519, 0.3688, 0.7866]], "relaxed_in": "r²SCAN+U (U = 2.4 eV on Ni)", "starting_structure": "a calculated one from the Alexandria database", "slab": {"atoms": 66, "thickness_A": 18.7, "surface_cell": {"a": 7.01, "b": 9.15, "gamma": 71.3}}}, "ground_state": {"method": "r²SCAN+U", "program": "dft", "energy_above_hull_meV_per_atom": 62, "magnetic_order": "antiferromagnetic"}, "notes_on_the_results": {"notes": ["Relaxing forms new Sb–F bonds of 2.08 Å in place of severed ones.", "It moves F atoms by up to 1.1 Å, so the values are of a face that has rearranged, and may no longer end as it was cut."]}, "run_times": {"this_property": ["The learned potential PET-OMat, first guess at the structure, which DFT may not use (22 atoms): 9 s on 4 vCPUs (AMD EPYC).", "The learned potential PET-OMat, screening and relaxations of candidate slabs, 4 runs: from 1.7 min (at most 96 atoms, 1 face) to 8.1 min (at most 96 atoms, 13 faces) on 16 vCPUs, summing to 19 min.", "r²SCAN+U relaxation in a fixed cell, 7 runs (spin-polarised, cell with vacuum): from 93 s (44 atoms, 6 k-points, 7 steps) to 3.6 min (66 atoms, 9 k-points, 7 steps) on 16 vCPUs, summing to 18 min.", "r²SCAN+U single point, 12 runs (spin-polarised): from 22 s (44 atoms, 4 k-points, cell with vacuum) to 2.7 min (66 atoms, 9 k-points, cell with vacuum) on 16 vCPUs, summing to 14 min.", "r²SCAN+U single point (22 atoms, 3×3×3 k-mesh, spin-polarised): 42 s on 4 vCPUs (Intel Xeon).", "r²SCAN+U single point with band energies, 3 runs (66 atoms, 9 k-points, spin-polarised, cell with vacuum): from 4.6 min to 7.5 min (both of those: bands at 17 k-points) on 16 vCPUs (Intel Xeon), summing to 17 min.", "r²SCAN+U single point with band energies, 2 runs (22 atoms, bands at 1 k-point, spin-polarised): 27 s (16 k-points) and 31 s (18 k-points) on 4 vCPUs (Intel Xeon).", "HSE06 single point with band energies (22 atoms, 16 k-points, bands at 3 k-points, spin-polarised): 95 s on 16 vCPUs (Intel Xeon).", "HSE06 single point, 3 runs (44 atoms, 4 k-points, spin-polarised, cell with vacuum): 2.4 to 2.7 min each on 16 vCPUs (Intel Xeon), summing to 7.6 min.", "Together these used 21 vCPU-hours.", "These runs were for 4 cuts of its faces together."]}}